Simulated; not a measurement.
{"material": "Fd-3m LiGa(111) on Fd-3m YNi₂(111)", "family": "joints between two conductors", "design": {"substrate": "YNi2", "film": "LiGa", "fit": 1}, "method": "One abrupt interface between two stoichiometric slabs in vacuum, at 0 K, with the film strained to the substrate. Indices are on the axes of each space group's standard setting. Each crystal was relaxed beforehand in r²SCAN+rVV10 in VASP. The learned potential PET-MAD ranked its faces and endings, and with D3 chose the arrangement, and but for magnetic metals and some other magnets set the film's thinning and inner displacements and each slab's far face, which DFT holds as they are. r²SCAN+rVV10 in our DFT code (PAW, 480 eV, dipole correction) relaxed up to 6 Å on each side of the interface, and the same atoms of each slab alone, for up to three pairs of endings. The values are those of the pair with the highest work of separation less the cost of its two cuts, which is the potential's less what the bare slabs gain in DFT. That pair's bare substrate is then looked up in a table, made once beforehand, of the slabs that this library's calculations relaxed for the same cut of that face. The lowest in the same cell and on the same k-mesh is taken, unless one on another mesh, or in a smaller cell that tiles this one, is clearly lower. Any with more paired anions is passed over. The table's slab is run as it stands, in this cell and on this k-mesh, and here it's 0.16 J/m² lower than the search's own. So the work of separation, the substrate's bare levels and the contact potential are that slab's. The bare film is the search's own, and may not be its lowest.", "check_against_measurements": {"summary": "The works were compared with published values for 30 pairs. The 6 pairs of solid elements, whose values rest on estimated surface energies, were 0.27 J/m² off (root mean square), but the 24 of a metal on a carbide, nitride or boride, mostly measured as liquid drops and then raised by 28% (the median by which the solid metals' calculated surface energies exceed their liquids' measured surface tensions), were 1.3 J/m² too high on average, and their differences hardly beat predicting none (1.15 against 1.26 J/m²). The work functions of 41 faces, nearly all of elements, were 0.31 eV off, and 0.11 eV too low on average. Works between other compounds, and the distance, are unchecked. About a fifth of the library was added after this comparison: most of its magnets, ordered alloys and semimetals, every crystal of over 24 atoms, and those with Pr, Nd or a noble gas.", "properties": {"work of separation": {"bar": "missed, with an error in a change of 1.18 J/m², against a bar of 0.45 and 1.44 for predicting no change", "least_change_taken_as_resolved": "1.45 J/m²"}, "contact potential": {"bar": "missed, with an error in a change of 0.41 eV, against a bar of 0.30 and 0.82 for predicting no change", "least_change_taken_as_resolved": "0.45 eV"}}}, "warnings": ["Nothing tests how far the two crystals would react in time, or whether this interface could be grown. Other faces, endings or oxygen contents can give very different values."], "caution": "Some of these results are doubtful; see the notes after them.", "substrate": {"formula": "YNi2", "space_group": "Fd-3m", "lattice_lengths_A": [7.101, 7.101, 7.101], "face": "(111)", "cells_in_the_ending": 1, "outer_planes_before_relaxing": "Ni, Y at 0.5 Å, Ni₃ at 2.0 Å", "on_the_relaxed_bare_face": "each element's outermost atom lies at a depth of 0.0 Å for Ni and 0.1 Å for Y", "bare_work_function_eV": 3.5}, "film": {"formula": "LiGa", "space_group": "Fd-3m", "lattice_lengths_A": [6.139, 6.139, 6.139], "face": "(111)", "cells_in_the_ending": 1, "outer_planes_before_relaxing": "Li, Ga at 0.9 Å, Ga at 1.8 Å, Li at 2.7 Å", "on_the_relaxed_bare_face": "each element's outermost atom lies at a depth of 0.0 Å for Li and 1.1 Å for Ga", "note": "The lattice lengths are the unstrained crystal's, and the bare levels the strained film's.", "bare_work_function_eV": 3.16}, "fit": "4 cells of LiGa(111) on 3 of YNi₂(111), with [1-10] along [1-21], in 65.5 Å² and 118 atoms; the film is strained by +0.2% and +0.2% in the plane and +0.2% along its normal", "values": {"work_of_separation_J_per_m2": 2.15, "shortest_distance_across_A": 2.36, "contact_potential_eV": -0.34}, "standard_errors": {}, "definitions": {"work_of_separation_J_per_m2": "The energy to part the interface into two relaxed slabs, with the film still strained.", "shortest_distance_across_A": "The shortest distance between an atom of the substrate and one of the film.", "contact_potential_eV": "The film's work function less the substrate's, on the bare faces that join."}, "search": ["the learned potential PET-MAD, with D3's dispersion, relaxed 30 placings of 3 pairs of endings, and has a work of separation of 2.61 J/m² for this one, against its own bare slabs", "YNi₂ ends, before relaxing and in one cell of its face, in Ni, Y at 0.5 Å, Ni₃ at 2.0 Å", "LiGa ends, before relaxing and in one cell of its face, in Li, Ga at 0.9 Å, Ga at 1.8 Å, Li at 2.7 Å"], "other_endings": ["with YNi₂ ending in Y, Ni₃ at 1.5 Å, the search's own cells rank 0.55 J/m² behind in the same DFT, and that pair was taken no further", "with YNi₂ ending in Y, Ni at 0.5 Å, Y at 1.0 Å, Ni₃ at 2.6 Å, the search's own cells rank 0.66 J/m² behind in the same DFT, and that pair was taken no further"], "bonding": "shortest distance across 2.36 Å (Li–Ni, the film's atom first); contacts within 1.17 times their covalent radii and 0.7 Å of both atoms' shortest: Li–Ni 24.4 per nm² at 2.36–2.93 Å, Ga–Ni 6.1 per nm² at 2.41–2.67 Å, Li–Y 15.3 per nm² at 2.83–3.36 Å, Ga–Y 9.2 per nm² at 2.87–3.29 Å", "structure": {"cell_A": [[0.0, 8.697, 0.0], [-7.532, -4.348, 0.0], [0.0, 0.0, 40.32]], "symbols": "Y Ni Ni Ni Y Ni Y Ni Ni Ni Y Ni Y Ni Ni Ni Y Ni Y Ni Ni Ni Y Ni Y Ni Ni Ni Y Ni Y Ni Ni Ni Y Ni Y Ni Ni Ni Y Ni Y Ni Ni Ni Y Ni Y Ni Ni Ni Y Ni Li Ga Ga Li Li Ga Ga Li Li Ga Ga Li Li Ga Ga Li Li Ga Ga Li Li Ga Ga Li Li Ga Ga Li Li Ga Ga Li Li Ga Ga Li Li Ga Ga Li Li Ga Ga Li Li Ga Ga Li Li Ga Ga Li Li Ga Ga Li Li Ga Ga Li Li Ga Ga Li", "substrate_atoms": 54, "positions_from_the_learned_potential_A": [[-5.01, 2.9, 7.03], [-1.26, 0.72, 8.54], [-3.77, 0.72, 8.54], [-2.51, 2.9, 8.54], [-5.02, 2.9, 10.07], [-2.51, 1.45, 10.57], [-5.02, -0.0, 11.08], [-3.77, 2.17, 12.6], [-6.28, 2.17, 12.6], [-2.51, 0.0, 12.6], [-5.06, -0.02, 14.15], [-5.03, 2.91, 14.63], [-2.51, 1.45, 15.05], [-6.3, 3.64, 16.7], [-3.73, 3.66, 16.6], [-5.03, 1.42, 16.61], [-2.54, 1.45, 18.03], [-7.52, 4.35, 18.78], [-7.52, -1.45, 7.03], [-3.77, 5.07, 8.54], [-6.28, 5.07, 8.54], [-5.02, -1.45, 8.54], [-7.53, -1.45, 10.07], [-5.02, 5.8, 10.57], [-0.0, 8.69, 11.08], [-6.28, -2.17, 12.6], [-1.26, 2.17, 12.6], [-5.02, 4.35, 12.6], [-7.51, 4.32, 14.16], [-7.53, -1.48, 14.62], [-5.03, 5.79, 15.27], [-1.23, 3.61, 16.62], [-6.31, -0.77, 16.67], [-7.52, -2.91, 16.71], [-4.97, 5.73, 18.56], [-2.35, 4.56, 18.47], [-2.5, 7.25, 7.03], [-6.28, 0.72, 8.54], [-1.26, 5.07, 8.54], [-7.53, 2.9, 8.54], [-2.51, 7.25, 10.07], [-7.53, 1.45, 10.57], [-2.51, 4.35, 11.08], [-1.26, 6.52, 12.6], [-3.77, 6.52, 12.6], [-7.53, -0.0, 12.6], [-2.5, 4.39, 14.14], [-2.49, -1.42, 14.61], [-7.53, 1.45, 15.33], [-3.76, -0.74, 16.64], [-1.25, 7.97, 16.71], [-2.51, 5.87, 16.61], [-7.39, 1.5, 18.7], [-5.07, -0.09, 18.55], [-3.27, 3.27, 33.29], [-0.76, 3.26, 32.25], [-2.02, 5.44, 31.54], [-3.27, 3.26, 30.56], [-0.77, 3.26, 29.61], [-2.02, 5.44, 28.73], [-3.27, 3.26, 27.85], [-0.76, 3.26, 26.96], [-2.01, 5.44, 26.07], [-3.27, 3.26, 25.19], [-0.78, 3.31, 24.37], [-2.04, 5.41, 23.29], [-3.5, 2.83, 22.62], [-0.77, 3.41, 21.7], [-2.08, 5.49, 20.71], [-4.94, 2.87, 18.49], [-3.27, -1.08, 33.29], [-0.76, 7.61, 32.25], [-2.02, 1.09, 31.54], [-3.27, -1.09, 30.56], [-0.77, 7.61, 29.61], [-2.02, 1.09, 28.73], [-3.27, -1.08, 27.85], [-0.76, 7.61, 26.96], [-2.01, 1.09, 26.07], [-3.27, -1.08, 25.19], [-0.79, 7.54, 24.35], [-1.6, 1.06, 23.36], [-3.42, -0.71, 22.24], [-0.78, 7.58, 21.57], [-1.83, 1.11, 20.77], [-0.18, 2.83, 18.98], [-7.04, 1.09, 33.29], [-4.53, 1.09, 32.25], [-5.78, 3.26, 31.54], [-7.04, 1.09, 30.56], [-4.53, 1.09, 29.61], [-5.78, 3.26, 28.73], [-7.04, 1.09, 27.85], [-4.53, 1.09, 26.96], [-5.78, 3.26, 26.07], [-7.04, 1.09, 25.19], [-4.53, 1.07, 24.31], [-6.01, 3.63, 23.33], [-6.6, 1.18, 22.31], [-4.47, 1.19, 20.48], [-5.87, 3.45, 20.68], [-3.18, 3.4, 20.34], [-7.04, -3.26, 33.29], [-4.53, 5.44, 32.25], [-5.78, -1.09, 31.54], [-7.04, -3.26, 30.56], [-4.53, 5.44, 29.61], [-5.78, -1.09, 28.73], [-7.04, -3.26, 27.85], [-4.53, 5.44, 26.96], [-5.78, -1.08, 26.07], [-7.04, -3.26, 25.19], [-4.49, 5.45, 24.37], [-5.92, -1.3, 23.35], [-6.98, -3.13, 21.22], [-4.48, 5.49, 21.75], [-5.77, -0.96, 20.7], [-2.48, -1.26, 19.04]], "relaxed_positions_A": [[-5.01, 2.9, 7.03], [-1.26, 0.72, 8.54], [-3.77, 0.72, 8.54], [-2.51, 2.9, 8.54], [-5.02, 2.9, 10.07], [-2.51, 1.45, 10.57], [-5.02, -0.0, 11.08], [-3.77, 2.17, 12.6], [-6.28, 2.17, 12.6], [-2.51, 0.0, 12.6], [-5.06, -0.02, 14.13], [-5.03, 2.91, 14.64], [-2.51, 1.46, 15.03], [-6.29, 3.63, 16.7], [-3.72, 3.66, 16.61], [-5.02, 1.42, 16.6], [-2.53, 1.44, 18.03], [-7.49, 4.32, 18.76], [-7.52, -1.45, 7.03], [-3.77, 5.07, 8.54], [-6.28, 5.07, 8.54], [-5.02, -1.45, 8.54], [-7.53, -1.45, 10.07], [-5.02, 5.8, 10.57], [-0.0, 8.69, 11.08], [-6.28, -2.17, 12.6], [-1.26, 2.17, 12.6], [-5.02, 4.35, 12.6], [-7.51, 4.32, 14.15], [-7.53, -1.47, 14.64], [-5.02, 5.79, 15.26], [-1.23, 3.61, 16.65], [-6.3, -0.78, 16.69], [-7.52, -2.91, 16.71], [-4.97, 5.72, 18.53], [-2.37, 4.54, 18.51], [-2.5, 7.25, 7.03], [-6.28, 0.72, 8.54], [-1.26, 5.07, 8.54], [-7.53, 2.9, 8.54], [-2.51, 7.25, 10.07], [-7.53, 1.45, 10.57], [-2.51, 4.35, 11.08], [-1.26, 6.52, 12.6], [-3.77, 6.52, 12.6], [-7.53, 0.0, 12.6], [-2.48, 4.41, 14.13], [-2.5, -1.42, 14.63], [-7.52, 1.45, 15.33], [-3.75, -0.74, 16.64], [-1.25, 7.97, 16.71], [-2.5, 5.87, 16.64], [-7.43, 1.49, 18.66], [-5.07, -0.07, 18.55], [-3.28, 3.24, 33.38], [-0.76, 3.24, 32.34], [-2.02, 5.41, 31.63], [-3.28, 3.24, 30.65], [-0.77, 3.24, 29.7], [-2.02, 5.41, 28.82], [-3.27, 3.24, 27.94], [-0.76, 3.24, 27.05], [-2.02, 5.41, 26.16], [-3.27, 3.24, 25.27], [-0.76, 3.31, 24.44], [-2.02, 5.42, 23.34], [-3.51, 2.84, 22.69], [-0.8, 3.35, 21.76], [-2.06, 5.47, 20.74], [-4.94, 2.83, 18.51], [-3.28, -1.11, 33.38], [-0.76, 7.59, 32.34], [-2.02, 1.06, 31.63], [-3.28, -1.11, 30.65], [-0.77, 7.58, 29.7], [-2.02, 1.06, 28.82], [-3.27, -1.11, 27.94], [-0.76, 7.59, 27.05], [-2.02, 1.06, 26.16], [-3.27, -1.11, 25.27], [-0.78, 7.54, 24.45], [-1.58, 1.05, 23.39], [-3.42, -0.75, 22.33], [-0.78, 7.56, 21.63], [-1.82, 1.09, 20.79], [-0.17, 2.82, 19.0], [-7.04, 1.07, 33.38], [-4.53, 1.06, 32.34], [-5.79, 3.24, 31.63], [-7.04, 1.06, 30.65], [-4.53, 1.06, 29.7], [-5.79, 3.24, 28.82], [-7.04, 1.06, 27.94], [-4.53, 1.06, 27.05], [-5.78, 3.24, 26.16], [-7.04, 1.06, 25.27], [-4.52, 1.07, 24.4], [-6.02, 3.63, 23.36], [-6.62, 1.15, 22.34], [-4.47, 1.14, 20.55], [-5.88, 3.45, 20.7], [-3.19, 3.36, 20.38], [-7.04, -3.28, 33.38], [-4.53, 5.41, 32.34], [-5.79, -1.11, 31.63], [-7.04, -3.29, 30.65], [-4.53, 5.41, 29.7], [-5.79, -1.11, 28.82], [-7.04, -3.28, 27.94], [-4.53, 5.41, 27.05], [-5.78, -1.11, 26.16], [-7.04, -3.28, 25.27], [-4.48, 5.45, 24.43], [-5.92, -1.3, 23.38], [-6.97, -3.13, 21.22], [-4.47, 5.44, 21.76], [-5.76, -0.98, 20.7], [-2.5, -1.24, 19.1]], "largest_force_eV_per_A": 0.021}, "notes_on_the_results": {"warnings": ["The joined cell has rearranged, moving an atom of Li in LiGa by 3.1 Å, and another search could end elsewhere.", "Alone, the slab of YNi₂ has rearranged, moving an atom of Ni by 2.6 Å. Its bare levels are that slab's, and the work is measured against it.", "The method joins the film to the table's slab again only where under 0.5 J/m² of work is left, so this joined cell is the search's own, and may not be the lowest. A lower one would have a higher work, and could have another line-up and dipole.", "The comparison with measurements had each search's own bare slabs and joined cell, so it doesn't test a work that is found this way."]}, "run_times": ["structure search with the learned potential PET-MAD and D3 (118 atoms): 251 s on 16 vCPUs (AMD EPYC).", "r²SCAN+rVV10 relaxation of a slab in our DFT code, 7 runs (54 to 118 atoms): 32 to 323 s each on 16 vCPUs (AMD EPYC, Intel Xeon).", "r²SCAN+rVV10 single point of a slab in our DFT code, 7 runs (54 to 118 atoms): 25 to 353 s each on 16 vCPUs (AMD EPYC, Intel Xeon).", "r²SCAN+rVV10 single point of the table's slab in our DFT code (54 atoms): 109 s on 16 vCPUs (Intel Xeon)."]}